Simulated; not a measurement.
{"formula": "LiPb2SbTe4", "space_group": "P2/m", "property": "relaxed structure and formation energy", "method": {"name": "r²SCAN+rVV10", "program": "dft"}, "notes": ["A learned potential took the relaxation's first steps, and DFT finished it. No distortion of lower symmetry was looked for, except any that an order of spins or orbitals brings, so the crystal may be unstable against one.", "The hull is built from a list of measured and predicted phases of these elements, in the same method. Most of those were relaxed by a learned potential and then loosely by DFT, which in a few left the potential's cell as it was.", "Without spin–orbit coupling, which lowers free atoms of Tl, Pb, Bi and Po, the cohesive energy is too high.", "A label such as Pb1 counts that element's sites, in the structure's order.", "The formation energy is relative to bcc Li, fcc Pb, rhombohedral Sb and trigonal Te.", "Our list of phases has no other structure of this formula, so none was compared.", "Without spin–orbit coupling, the gap in r²SCAN+rVV10 of a compound of Pb, Bi or Po can be far wider than the real one, as it is in PbTe and Bi₂Te₃."], "caution": "Some of these results are doubtful; see the notes after them.", "values": {"formation_energy_eV_per_atom": -0.471, "energy_above_hull_meV_per_atom": 34, "cohesive_energy_eV_per_atom": 3.05, "band_gap_eV": 0.07, "gap_is_direct": false, "least_direct_gap_eV": 0.18, "density_g_per_cm3": 7.07, "volume_Å3_per_atom": 30.93, "magnetic_order": "none", "formation_energy_with_spin_orbit_eV_per_atom": -0.429, "band_gap_with_spin_orbit_eV": 0.0, "states_at_fermi_level_with_spin_orbit_per_eV_per_atom": null, "dimensions_of_bonding": 3, "is_polar": false, "nearest_neighbours_Å": {"Li–Te": 3.0, "Sb–Te": 3.06, "Pb–Te": 3.19}, "neighbours": {"Li": "6 Te (2 at 3.00 and 4 at 3.06 Å) [LiTe₆ octahedron, angles 87 to 93°]", "Pb1": "6 Te (2 at 3.19 and 4 at 3.22 Å) [PbTe₆ octahedron, angles 86 to 94°]", "Pb2": "6 Te (4 at 3.24 and 2 at 3.25 Å) [PbTe₆ octahedron, angles 87 to 93°]", "Sb": "6 Te (2 at 3.06 and 4 at 3.08 Å) [SbTe₆ octahedron, angles 86 to 94°]", "Te1": "1 Li at 3.00 Å, 2 Sb at 3.08 Å and 3 Pb (2 at 3.22 and 1 at 3.25 Å)", "Te2": "1 Sb at 3.06 Å, 2 Li at 3.06 Å and 3 Pb (1 at 3.19 and 2 at 3.24 Å)"}, "lowest_mixture_of_other_formulas": [{"formula": "PbTe", "space_group": "Fm-3m", "share_of_atoms": 0.458, "formation_energy_eV_per_atom": -0.489, "structure_is_from": "the Materials Project"}, {"formula": "PbSb6Te10", "space_group": "R-3m", "share_of_atoms": 0.354, "formation_energy_eV_per_atom": -0.171, "structure_is_by_analogy": true}, {"formula": "Li2Te", "space_group": "Fm-3m", "share_of_atoms": 0.188, "formation_energy_eV_per_atom": -1.178, "structure_is_from": "the Materials Project"}], "energy_above_that_mixture_meV_per_atom": 34}, "structure": {"cell": {"a": 7.647, "b": 4.448, "c": 7.692, "beta": 109}, "sites": [["Li", "1a", 0, 0, 0], ["Pb", "1f", 0, 0.5, 0.5], ["Pb", "1g", 0.5, 0, 0.5], ["Sb", "1e", 0.5, 0.5, 0], ["Te", "2m", 0.2506, 0, 0.7707], ["Te", "2n", 0.2414, 0.5, 0.2309]], "relaxed_in": "r²SCAN+rVV10", "before_relaxation": {"source": "a calculated one from the Alexandria database", "space_group": "P2/m", "cell": {"a": 7.708, "b": 4.493, "c": 7.763, "beta": 108.99}, "sites": [["Li", "1a", 0, 0, 0], ["Pb", "1f", 0, 0.5, 0.5], ["Pb", "1g", 0.5, 0, 0.5], ["Sb", "1e", 0.5, 0.5, 0], ["Te", "2m", 0.2508, 0, 0.7726], ["Te", "2n", 0.2406, 0.5, 0.2293]]}}, "notes_on_the_results": {"notes": ["The values with spin–orbit coupling rest on a further run, with no atom moved. All the others leave it out. In our tests on four compounds of Pb, formation energies lay 0.12 eV per atom below measured enthalpies on average without the coupling, and 0.03 below with it. Its states at the Fermi level have no value with spin–orbit coupling, since the mesh of k-points doesn't resolve so few.", "With a gap as narrow as this crystal's, r²SCAN+rVV10 can put the wrong valley lowest, as it does in Ge.", "Through its 6 Te, Li shares edges with 2 Li, 6 Pb and 4 Sb, and corners with 6 Pb. Through its 6 Te, Pb1 shares edges with 4 Li, 6 Pb and 2 Sb, and corners with 6 Sb. Through its 6 Te, Pb2 shares edges with 2 Li, 6 Pb and 4 Sb, and corners with 6 Li. Through its 6 Te, Sb shares edges with 4 Li, 6 Pb and 2 Sb, and corners with 6 Pb.", "No moments survive from a start with parallel spins.", "The band gap is indirect, from a point near k = (0.07, 0, 0.47) to Γ. The least direct gap lies at Γ. Here k is in the reciprocal axes of the conventional cell.", "With spin–orbit coupling it has no gap, as the valence and conduction bands overlap by at least 0.08 eV."], "on_the_method": {"known_error": "On compounds with a large volume per atom in our tests, it missed measured formation enthalpies by 0.06 eV per atom and volumes by 1.7% on average. Its competing phases and elements may have used any of our builds. Put on one zero, their energies agreed within 0.13 meV per atom in nine of ten, but about one magnetic run in fifty ended in another state."}}, "run_times": {"relaxation_and_ground_state": ["The learned potential PET-MAD, first guess at the structure, which DFT may not use (8 atoms): 13 s on 4 vCPUs (AMD EPYC).", "r²SCAN+rVV10 single point, 5 runs (8 atoms): from 9 s (36 k-points, spin-polarised) to 25 s (144 k-points) on 4 vCPUs (Intel Xeon), summing to 77 s.", "r²SCAN+rVV10 relaxation (8 atoms, 144 k-points, 5 steps): 13 s on 16 vCPUs (Intel Xeon).", "r²SCAN+rVV10 single point with band energies, 2 runs (8 atoms, 96 k-points): 5 s (bands at 46 k-points) and 21 s (bands at 134 k-points) on 16 vCPUs (Intel Xeon).", "r²SCAN+rVV10 single point with band energies, 2 runs (8 atoms, 96 k-points): 21 s (bands at 29 k-points) and 22 s (bands at 1 k-point) on 4 vCPUs (Intel Xeon).", "r²SCAN+rVV10+SOC single point with band energies (8 atoms, 54 k-points, bands at 12 k-points): 10 s on 16 vCPUs (Intel Xeon).", "r²SCAN+rVV10+SOC single point with density of states (8 atoms, 80 k-points, 640-point k-mesh for the density of states): 16 s on 16 vCPUs (AMD EPYC).", "Together these used 26 vCPU-minutes."]}}